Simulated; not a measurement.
{"formula": "K2Ca3Si3O10", "space_group": "C2/c", "property": "phonon spectrum", "method": {"name": "harmonic phonons by finite displacements in r²SCAN", "program": "The DFT code for the forces and phonopy 4.13 for the interpolation, with our own scripts for the force constants and sums", "known_error": "In our tests of r²SCAN on insulators without moments, the highest optical frequency at Γ, without any longitudinal shift, was typically 1.3% from the measured one (91 crystals) and the entropy at 298 K 1.2% (62), with nine in ten within about 6 and 4%, but one soft polar mode was 30% too low."}, "notes": ["The force constants are from frozen waves at 6 distinct wavevectors, on a superlattice that is at least 14 Å across.", "The LO–TO splitting is from Born charges and ε∞ found by perturbation theory with r²SCAN.", "The optical frequencies at Γ are without the shift of the longitudinal modes.", "The sums over the modes are given whether or not the crystal survives to each temperature, and leave out anharmonicity and thermal expansion.", "An instability between the calculated wavevectors could be missed, as could a weak one to a uniform strain.", "The Debye temperature is that of a Debye spectrum with the same mean frequency, and can lie far from the usual one, which rests on the sound waves.", "The dispersion's lines are in the reciprocal axes of the conventional cell, and run from Γ up to the wave that doubles the primitive cell. A point with * is interpolated, which is least sure for the lowest branches, and can make a real mode imaginary. At ζ = 0 the longitudinal modes have their shift for that direction. Only the lowest and the highest modes are listed, and … stands for the rest.", "Wavevectors q are in the reciprocal axes of the conventional cell.", "The remaining notes are on the crystal's structure and ground state.", "The gap in r²SCAN is typically 20 to 30% too narrow, by our tests."], "structure": {"cell": {"a": 10.35, "b": 10.584, "c": 9.818, "beta": 118.19}, "sites": [["K", "8f", 0.1462, 0.124, 0.0111], ["Ca", "4e", 0, 0.1309, 0.25], ["Ca", "8f", 0.1077, 0.3812, 0.4842], ["Si", "4e", 0, 0.6596, 0.25], ["Si", "8f", 0.2168, 0.1366, 0.7094], ["O", "8f", 0.0586, 0.4157, 0.9088], ["O", "8f", 0.1169, 0.3141, 0.2237], ["O", "8f", 0.1312, 0.2461, 0.7601], ["O", "8f", 0.1431, 0.1437, 0.52], ["O", "8f", 0.1893, 0.0022, 0.7697]], "relaxed_in": "r²SCAN", "starting_structure": "a calculated one from the Materials Project"}, "values": {"has_imaginary_modes": false, "highest_frequency_cm-1": 1091, "optical_frequencies_at_gamma_cm-1": [82, 88, 94, 94, 102, 107, 114, 115, 123, 127, 131, 135, 140, 143, 144, 148, 152, 158, 161, 164, 169, 171, 172, 175, 183, 183, 184, 190, 192, 196, 197, 198, 199, 209, 210, 211, 215, 219, 227, 233, 234, 239, 246, 248, 252, 275, 278, 278, 279, 280, 289, 301, 305, 310, 312, 315, 328, 332, 349, 351, 359, 360, 366, 394, 397, 418, 425, 440, 443, 454, 454, 466, 473, 490, 500, 502, 507, 516, 516, 537, 544, 610, 612, 672, 680, 847, 847, 851, 866, 893, 901, 923, 954, 961, 963, 973, 978, 992, 994, 996, 1000, 1030, 1030, 1047, 1078], "highest_longitudinal_frequency_at_gamma_cm-1": 1091, "frequencies_at_zone_boundary_cm-1": {"q = (0, 0, 1/2)": [59, 59, 75, 75, 90, 90, 98, 98, 112, 112, 122, 122, 128, 128, 135, 135, 144, 144, 153, 153, 155, 155, 158, 158, 160, 160, 178, 178, 184, 184, 188, 188, 194, 194, 201, 201, 214, 214, 218, 218, 225, 225, 239, 239, 245, 245, 260, 260, 278, 278, 282, 282, 300, 300, 307, 307, 314, 314, 324, 324, 342, 342, 347, 347, 367, 367, 397, 397, 423, 423, 441, 441, 454, 454, 471, 471, 495, 495, 506, 506, 519, 519, 546, 546, 611, 611, 677, 677, 849, 849, 859, 859, 913, 913, 946, 946, 962, 962, 974, 974, 994, 994, 1000, 1000, 1030, 1030, 1083, 1083], "q = (1, 0, 0)": [62, 73, 88, 90, 92, 93, 111, 112, 113, 114, 114, 119, 134, 136, 136, 140, 142, 149, 150, 152, 153, 157, 161, 167, 170, 177, 179, 181, 183, 190, 193, 200, 202, 205, 205, 207, 212, 212, 214, 215, 218, 231, 239, 246, 248, 249, 255, 255, 256, 258, 269, 274, 291, 293, 295, 301, 306, 307, 318, 323, 344, 346, 351, 361, 361, 380, 387, 393, 402, 432, 461, 471, 476, 481, 484, 490, 494, 496, 508, 509, 522, 525, 532, 554, 600, 608, 657, 662, 844, 848, 855, 862, 903, 903, 914, 916, 967, 968, 970, 974, 997, 1005, 1035, 1036, 1048, 1049, 1059, 1075], "q = (1, 0, 1/2)": [65, 65, 86, 86, 98, 98, 106, 106, 117, 117, 124, 124, 138, 138, 138, 138, 149, 149, 153, 153, 159, 159, 163, 163, 165, 165, 179, 179, 183, 183, 191, 191, 198, 198, 204, 204, 211, 211, 219, 219, 223, 223, 239, 239, 243, 243, 258, 258, 272, 272, 274, 274, 288, 288, 299, 299, 308, 308, 327, 327, 341, 341, 362, 362, 368, 368, 386, 386, 413, 413, 468, 468, 475, 475, 486, 486, 502, 502, 509, 509, 520, 520, 542, 542, 605, 605, 661, 661, 848, 848, 854, 854, 902, 902, 919, 919, 967, 967, 971, 971, 999, 999, 1039, 1039, 1043, 1043, 1070, 1070], "q = (1/2, 1/2, 1/2)": [70, 74, 88, 88, 93, 98, 98, 101, 107, 118, 120, 126, 132, 134, 140, 141, 149, 151, 151, 154, 157, 163, 167, 170, 173, 175, 176, 179, 179, 183, 188, 194, 197, 197, 199, 203, 211, 212, 223, 227, 227, 228, 233, 234, 236, 241, 250, 253, 260, 267, 269, 274, 278, 286, 286, 290, 311, 317, 319, 339, 343, 348, 360, 366, 373, 373, 388, 396, 409, 429, 444, 447, 473, 476, 488, 489, 494, 499, 505, 505, 509, 528, 539, 550, 601, 609, 667, 676, 845, 854, 856, 859, 897, 910, 923, 925, 965, 967, 978, 982, 996, 996, 1014, 1021, 1034, 1046, 1068, 1086], "q = (1/2, 1/2, 0)": [78, 79, 87, 89, 92, 94, 101, 107, 109, 115, 121, 124, 131, 134, 140, 141, 149, 151, 153, 159, 161, 165, 168, 169, 170, 170, 175, 176, 181, 190, 190, 193, 195, 201, 202, 205, 207, 209, 215, 218, 220, 228, 229, 231, 237, 244, 250, 251, 264, 264, 273, 274, 285, 288, 291, 291, 312, 316, 322, 334, 344, 352, 358, 367, 371, 374, 388, 395, 414, 420, 444, 446, 472, 480, 488, 489, 492, 496, 499, 510, 518, 522, 542, 550, 602, 606, 669, 674, 847, 851, 855, 861, 896, 909, 919, 928, 964, 970, 977, 982, 999, 999, 1015, 1023, 1039, 1053, 1058, 1079]}, "dispersion_cm-1": {"(ζ, 0, 0)": {"ζ = 0": [0, 0, 0, 82, 89, 94, 94, 103, 107, 114, 115, 123, 127, 131, 137, 140, 143, "…", 1030, 1030, 1039, 1062, 1078], "ζ = 1/2*": [65, 66, 86, 89, 98, 102, 106, 110, 112, 116, 124, 125, 126, 130, 137, "…", 1032, 1033, 1046, 1056, 1078], "ζ = 1": [62, 73, 88, 90, 92, 93, 111, 112, 113, 114, 114, 119, 134, 136, 136, "…", 1036, 1048, 1049, 1059, 1075]}, "(0, ζ, 0)": {"ζ = 0": [0, 0, 0, 82, 88, 94, 94, 102, 107, 115, 116, 123, 127, 134, 135, 140, 143, "…", 1016, 1030, 1047, 1078, 1085], "ζ = 1/2*": [54, 62, 81, 82, 84, 94, 95, 100, 115, 115, 118, 122, 128, 130, 137, "…", 1024, 1037, 1048, 1076, 1076], "ζ = 1": [62, 73, 88, 90, 92, 93, 111, 112, 113, 114, 114, 119, 134, 136, 136, "…", 1036, 1048, 1049, 1059, 1075]}, "(0, 0, ζ)": {"ζ = 0": [0, 0, 0, 82, 94, 94, 97, 107, 111, 114, 115, 123, 127, 131, 136, 140, 143, "…", 1001, 1030, 1030, 1078, 1087], "ζ = 1/4*": [36, 36, 65, 79, 90, 94, 95, 100, 108, 111, 119, 123, 130, 131, 134, "…", 1001, 1030, 1030, 1080, 1086], "ζ = 1/2": [59, 59, 75, 75, 90, 90, 98, 98, 112, 112, 122, 122, 128, 128, 135, 135, 144, 144, 153, 153, 155, 155, 158, 158, 160, 160, 178, 178, 184, 184, "…", 974, 974, 994, 994, 1000, 1000, 1030, 1030, 1083, 1083]}}, "density_of_states": {"bin_width_cm-1": 100, "percent_of_modes": [6, 26, 20, 12, 9, 6, 4, 0, 4, 9, 6]}, "mean_frequency_cm-1": 407, "mean_frequency_by_element_cm-1": {"K": 156, "Ca": 212, "Si": 591, "O": 461}, "debye_temperature_of_the_mean_frequency_K": 781, "widest_gap_cm-1": 164, "branch_groups": [{"branches": 84, "range_cm-1": [0, 554], "kinetic_energy_percent": {"O": 53, "Ca": 21, "K": 14, "Si": 11}}, {"branches": 2, "range_cm-1": [599, 618], "kinetic_energy_percent": {"Si": 59, "O": 40}}, {"branches": 2, "range_cm-1": [657, 680], "kinetic_energy_percent": {"Si": 68, "O": 31}}, {"branches": 4, "range_cm-1": [844, 873], "kinetic_energy_percent": {"O": 79, "Si": 21}}, {"branches": 16, "range_cm-1": [893, 1091], "kinetic_energy_percent": {"O": 66, "Si": 34}}], "zero_point_energy_meV_per_atom": 75.8, "vibrational_free_energy_meV_per_atom": {"50 K": 76, "100 K": 74, "200 K": 65, "298 K": 49, "600 K": -36, "1000 K": -202}, "vibrational_entropy_J_per_K_mol_atoms": {"50 K": 1.1, "100 K": 4.8, "200 K": 12.7, "298 K": 19.3, "600 K": 33.6, "1000 K": 45.5}, "isochoric_heat_capacity_J_per_K_mol_atoms": {"50 K": 2.8, "100 K": 8.2, "200 K": 14.7, "298 K": 18.1, "600 K": 22.4, "1000 K": 23.9}, "isochoric_specific_heat_at_298_K_J_per_g_K": 0.735, "mean_on_site_force_constant_N_per_m": {"K": 63, "Ca": 125, "Si": 744, "O": 286}, "rms_displacement_along_one_axis_at_298_K_Å": {"K": 0.104, "Ca": 0.088, "Si": 0.069, "O": 0.1}, "rms_displacement_along_one_axis_at_0_K_Å": {"K": 0.055, "Ca": 0.049, "Si": 0.041, "O": 0.061}, "rms_displacement_by_axis_at_298_K_Å": {"K": {"a": 0.101, "b": 0.11, "c": 0.101}, "Ca": {"a": 0.084, "b": 0.081, "c": 0.097}, "Si": {"a": 0.066, "b": 0.068, "c": 0.067}, "O": {"a": 0.1, "b": 0.099, "c": 0.099}}}, "ground_state": {"method": "r²SCAN", "program": "dft", "energy_above_hull_meV_per_atom": 0, "magnetic_order": "none"}, "notes_on_the_results": {"notes": ["The zone's boundary is listed only where a wave doubles the cell. The softest mode there has 39% of its kinetic energy on O, 31% on Ca, 16% on Si and 14% on K."]}, "run_times": {"this_property": ["r²SCAN single point, 247 runs: from 15 s (36 atoms, 4×4×4 k-mesh) to 2.0 min (72 atoms, 32 k-points) on 16 vCPUs, summing to 2.6 h.", "r²SCAN DFPT permittivity and Born charges with their ground state (36 atoms, 3×3×3 k-mesh, further k-points of its own for the field's response): 35 s on 16 vCPUs (AMD EPYC).", "phonopy, phonon spectrum and thermal properties from given force constants (36 atoms): 11 s on 4 vCPUs (AMD EPYC).", "phonopy, phonon density of states from given force constants (36 atoms): 4 s on 4 vCPUs (AMD EPYC).", "phonopy, phonon dispersion from given force constants (36 atoms): 3 s on 4 vCPUs (AMD EPYC).", "Together these used 43 vCPU-hours."]}}